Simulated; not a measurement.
{"formula": "YMnInSe3", "space_group": "P2_1/m", "property": "electric field gradients and quadrupole couplings", "method": {"name": "r²SCAN+rVV10", "program": "dft", "known_error": "In our tests on 74 crystals, none a known magnet or with a U, 83 quadrupole couplings lay typically 10% from the measured ones, but small ones can be far off, and in four salts with nearly degenerate d orbitals Fe's Mössbauer splittings were mostly 1.6 to 3 times too large."}, "notes": ["The gradients are for atoms at rest. Vzz is the tensor's principal value of largest size. A coupling is the size of eQVzz/h, for the isotope's tabulated quadrupole moment Q (Stone, IAEA, INDC(NDS)-0833, 2021). A site's number counts its element's sites in the structure's order.", "Spin–orbit coupling is left out, which can move the gradients at and beside In. In our tests it moved some heavy elements' by next to nothing, and Bi's in Bi₂Se₃ by over half.", "The gradients are those of the magnetic state, whose order, uneven filling of the orbitals or slight distortion can give a site a gradient or an asymmetry that the structure's symmetry forbids. Where it makes a site's atoms differ, the largest is given. An NQR line leaves out the hyperfine field of that order, which would split it.", "The remaining notes are on the crystal's structure and ground state.", "Without a U, the gap in r²SCAN+rVV10 of a compound with moments on an open d shell can be several times too narrow.", "r²SCAN+rVV10 can choose the wrong magnetic order, or give one to a crystal that really has none."], "values": {"sites": {"Y": {"Vzz_1e21_V_per_m2": 2.7, "asymmetry": 0.08}, "Mn": {"Vzz_1e21_V_per_m2": -2.52, "asymmetry": 0.69, "isotope": "55Mn", "quadrupole_coupling_size_MHz": 20.1, "highest_NQR_line_MHz": 5.59}, "In": {"Vzz_1e21_V_per_m2": 3.71, "asymmetry": 0.53, "Vzz_axis": "at 83° to its shortest bond (to Se)", "isotope": "115In", "quadrupole_coupling_size_MHz": 69.2, "highest_NQR_line_MHz": 11.3}, "Se1": {"Vzz_1e21_V_per_m2": -5.65, "asymmetry": 0.09}, "Se2": {"Vzz_1e21_V_per_m2": -2.85, "asymmetry": 0.47}, "Se3": {"Vzz_1e21_V_per_m2": 4.31, "asymmetry": 0.56}}}, "structure": {"cell": {"a": 7.927, "b": 4.084, "c": 10.723, "beta": 107.77}, "sites": [["Y", "2e", 0.1992, 0.25, 0.1351], ["Mn", "2e", 0.5565, 0.25, 0.6052], ["In", "2e", 0.7919, 0.25, 0.2956], ["Se", "2e", 0.0561, 0.25, 0.8615], ["Se", "2e", 0.2684, 0.25, 0.425], ["Se", "2e", 0.5427, 0.25, 0.8348]], "relaxed_in": "r²SCAN+rVV10", "starting_structure": "a calculated one from the Open Quantum Materials Database"}, "ground_state": {"method": "r²SCAN+rVV10", "program": "dft", "energy_above_hull_meV_per_atom": 70, "magnetic_order": "antiferromagnetic"}, "notes_on_the_results": {"notes": ["By Löwdin's projections, In's p orbital along the axis of Vzz holds 0.28 electrons, and the two across it 0.35 each on average. These counts move charge from anions to cations, so they compare only between sites with like neighbours, and to about 0.03 electron. In our tests an imbalance of under 0.2 electron followed the gradient poorly."]}, "run_times": {"this_property": ["r²SCAN+rVV10 single point with electric field gradients (12 atoms, 120 k-points, spin-polarised): 62 s on 16 vCPUs (AMD EPYC).", "r²SCAN+rVV10 single point (12 atoms, 120 k-points, spin-polarised): 91 s on 16 vCPUs (AMD EPYC).", "Together these used 41 vCPU-minutes."]}}